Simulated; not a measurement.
{"formula": "Cm6TeO12", "space_group": "R-3", "property": "band gap", "method": {"name": "HSE06, without phonons or spin–orbit coupling, but for the values that name the coupling", "program": "dft", "known_error": "We have no test on such magnets, and in our tests on four magnetic dioxides of actinides HSE06 missed the measured gap by 0.3 eV on average."}, "notes": ["Whether the gap is direct is judged in the zone of the magnetic cell, which is twice as large as the crystal's primitive cell and folds its bands.", "That is with the moments along c, and is only an estimate, since a magnet's band edges may be other states in the two methods.", "The remaining notes are on the crystal's structure and ground state.", "Nearly all the compounds of Cm from which the hull is built are copies of like elements' compounds, so a missing competing phase is likelier than usual.", "r²SCAN can choose the wrong magnetic order, or give one to a crystal that really has none."], "caution": "The crystal's structure or ground state is in some doubt; see the notes after the results.", "values": {"band_gap_eV": 3.09, "gap_type": "indirect", "least_direct_gap_eV": 3.19, "band_gap_with_spin_orbit_eV": 2.72}, "structure": {"cell": {"a": 10.102, "c": 9.637}, "sites": [["Cm", "18f", 0.0456, 0.2554, 0.6456], ["Te", "3a", 0, 0, 0], ["O", "18f", 0.0364, 0.225, 0.4029], ["O", "18f", 0.0404, 0.1801, 0.8909]], "relaxed_in": "r²SCAN", "starting_structure": "a guess, made by putting other elements into another crystal's structure, with its cell estimated from like compounds, by learned potentials and a fit to DFT's volumes"}, "ground_state": {"method": "r²SCAN", "program": "dft", "energy_above_hull_meV_per_atom": 0, "band_gap_eV": 1.82, "band_gap_with_spin_orbit_eV": 1.46, "magnetic_order": "antiferromagnetic"}, "notes_on_the_results": {"notes": ["The gap with spin–orbit coupling is HSE06's, less the 0.37 eV that the coupling takes from the gap in r²SCAN on this structure.", "The remaining notes are on the crystal's structure and ground state.", "The ground state's band edges weren't searched for again with spin–orbit coupling, so its gap with that may be too wide."]}, "run_times": {"this_property": ["HSE06 single point with band energies (38 atoms, 18 k-points, bands at 6 k-points, spin-polarised): 20 min on 32 vCPUs (Intel Xeon)."]}}